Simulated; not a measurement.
{"step": "SiFN(CH3)2* → N(CH3)2* + SiF*", "face": "TaSi₂(10-12)", "about": "Part of a network of reactions for the thermal atomic layer deposition of TaSi2 on itself. The slab was cut from the crystal at rev-vdW-DF2's lattice (a = 4.800, c = 6.586 Å), and is 7.6 Å thick, with its lowest 52% of atoms held and Si outermost. In rev-vdW-DF2 it had the lowest surface energy of 24 endings of 6 low-index faces that aren't polar, each in its smallest cell, at chemical potentials midway between those of the film's equilibria with its two neighbouring solids. In rev-vdW-DF2's tests of this slab with Cl, CO and an adatom, a finer k-mesh than the energies' moved an energy of adsorption by up to 0.009 eV (0.6%), a wider cell (where the site was the same) by 0.01 eV (0.7%), and more held layers by 0.06 eV (3.8%), where the percentages are of those energies' mean size.", "method": "Plane-wave PAW DFT in our DFT code. rev-vdW-DF2 made the structures and vibrations, from starts that learned potentials proposed, and r²SCAN+rVV10, optB88-vdW and RPBE are single points on those structures. optB88-vdW is close kin to rev-vdW-DF2, so their agreement shows little, and RPBE has no dispersion, so it binds large fragments too weakly. A star marks what is adsorbed. Each fragment is alone in its cell on a clean face, where a film that grows is crowded and rough. Energies are electronic, with no zero-point energy unless they say so. The slab is Ta27Si60, with its lowest 45 atoms held, in a cell of 1.53 nm² by 25 Å, with a dipole correction. Its k-mesh is 2×2 shifted for structures and 3×3 shifted for energies, which are extrapolated from a Gaussian smearing of 0.2 eV. Each energy had a search for lower electronic states. rev-vdW-DF2's also tested for a magnet, and the other methods have spin only where it found one. Wavenumbers are with the slab held still, so by the reduced mass the stretch of a bond to one of its atoms is too low, by up to about half where that atom is much the lighter. Reactants and products are each at their lowest found, and apart, from runs that aren't among those timed here. Atoms count as bonded within 1.22 times the sum of their covalent radii plus 0.1 Å, and hollows of different stacking aren't told apart.", "search": "The learned potential PET-MAD began 18 scans and 40 guesses with the bonds half made, and refined the lowest, which it also tried at 24 other places. Another learned potential climbed from 32 copies of the lowest tops. DFT tried 4 of the lowest paths, and a lower one may exist. Moves between sites and conformers are taken to be faster than the step. One calculator jumped between all these structures, which is the likely cause of any warning on its trajectory's energy.", "known_errors": ["Against 15 barriers of small molecules on Ru, Rh, Ir and NiAl, derived from measurements (three are those of functionals that match molecular beams, one of them RPBE), the mean absolute error was 0.41 eV (46% of the mean size) in rev-vdW-DF2, 0.50 (55%) in r²SCAN+rVV10, 0.35 (39%) in optB88-vdW and 0.16 (18%) in RPBE. On average rev-vdW-DF2 put the 7 from the gas 0.56 eV (77%) too low, the 5 splittings on the surface 0.29 eV (31%) too low and the 3 recombinations 0.28 eV (22%) too high. In rev-vdW-DF2, 29 differences between them of over 0.2 eV (0.87 on average) were 58% off, and 86% had the right sign. So rev-vdW-DF2 missed our pass mark (0.2 eV and 25%, with differences under 50% off and 85% right in sign). RPBE met it. Trends between faces are barely tested. No measured case had a halogen, a precursor or a large ligand, or was on Mo or a silicide.", "A random 162 steps were searched again on PET-MAD alone, about three times as hard and from another seed. In rev-vdW-DF2 its top was over 0.1 eV lower (about 14% of a typical barrier) in 24, and that much higher in 11. Only 10 of the lower ones were converged saddles that lead to the products, and those were at most 0.5 eV lower.", "As a test of the program alone, VASP made r²SCAN+rVV10 single points on the same structures for 1099 steps of smaller fragments without spin. Its barriers differed from our DFT code's by a mean 0.004 eV (0.6% of their mean size), and by at most 0.03."], "outcome": "The top is a saddle that was converged on DFT's forces, with a negative curvature along its mode. DFT relaxations from its two sides gave the structures before and after it. Those could stop at 0.05 eV/Å, so either may be a shelf and no true minimum.", "top_above_the_reactants_eV": {"rev-vdW-DF2": 0.38, "r²SCAN+rVV10": 0.43, "optB88-vdW": 0.37, "RPBE": 0.3, "range": "0.13 eV, 35% of their mean size (0.06 eV without RPBE)"}, "reaction_energy_eV": {"rev-vdW-DF2": -0.19, "r²SCAN+rVV10": -0.22, "optB88-vdW": -0.18, "RPBE": -0.16, "range": "0.06 eV, 32% of their mean size (0.04 eV without RPBE)", "signs": "agree"}, "rates": {"about": "By transition-state theory, at kT/h over the highest in free energy of the top and the two sides, with no tunnelling, diffusion or count of equivalent paths. Where two fragments meet, a constant is per site, and is to be multiplied by both coverages. The adsorbate's atoms vibrate harmonically on a rigid slab, with imaginary modes and those under 50 cm⁻¹ raised to that, which understates the entropy of what is loosely bound.", "°C": [200, 300, 400], "forward": {"rev-vdW-DF2_zero_point_change_to_the_top_eV": -0.04, "rev-vdW-DF2_prefactor_over_the_top_at_300_°C_per_s": "1.2e+13", "log10_rate_constant_per_s": {"rev-vdW-DF2": [9.4, 10.1, 10.6], "r²SCAN+rVV10": [8.9, 9.7, 10.2], "optB88-vdW": [9.6, 10.2, 10.7], "RPBE": [10.3, 10.8, 11.2], "range": [1.4, 1.1, 1.0], "range_without_RPBE": [0.7, 0.5, 0.5]}}, "backward": {"rev-vdW-DF2_zero_point_change_to_the_top_eV": -0.03, "rev-vdW-DF2_prefactor_over_the_top_at_300_°C_per_s": "1.5e+13", "log10_rate_constant_per_s": {"rev-vdW-DF2": [7.4, 8.4, 9.2], "r²SCAN+rVV10": [6.6, 7.7, 8.6], "optB88-vdW": [7.7, 8.7, 9.4], "RPBE": [8.6, 9.4, 10.0], "range": [2.0, 1.7, 1.4], "range_without_RPBE": [1.1, 1.0, 0.8]}}}, "in_rev-vdW-DF2": {"apart": {"SiFN(CH3)2*": "N to 1 Si; Si to 1 Si and 2 Ta", "N(CH3)2*": "N to 1 Si and 1 Ta", "SiF*": "Si to 2 Si and 2 Ta"}, "along_the_path": {"before": {"eV_against_the_top_on_the_structures_mesh": -0.14, "parting_N5–Si10_Å": 1.97, "bonded": "N to 1 Si; Si to 2 Si and 2 Ta"}, "top": {"eV_against_the_top_on_the_structures_mesh": 0.0, "parting_N5–Si10_Å": 2.52, "bonded": "N to 1 Si; Si to 3 Si and 2 Ta"}, "after": {"eV_against_the_top_on_the_structures_mesh": -0.06, "parting_N5–Si10_Å": 3.13, "bonded": "N to 1 Si; Si to 2 Si and 2 Ta"}}, "at_the_top": {"bonds_to_the_slab_Å": {"N5–Si(s)": [1.81], "Si10–Ta(s)": [2.57, 2.62], "Si10–Si(s)": [2.68, 2.71, 2.89]}, "own_bonds_Å": {"C1–N5": 1.46, "N5–C6": 1.47, "Si10–F11": 1.62}, "bader_charge_e": -0.82, "bader_charges_e": {"C1": 0.32, "N5": -1.38, "C6": 0.31, "Si10": 0.71, "F11": -0.86}, "work_function_eV": {"clean": 4.94, "with_it": 4.63}, "d_band_centre_of_the_bonded_atoms_when_clean_eV": 0.62, "largest_move_of_a_slab_atom_Å": 0.1, "wavenumbers_cm-1": "98i 83 89 115 124 176 199 238 246 257 289 296 343 521 813 905 1024 1066 1117 1126 1217 1379 1403 1411 1428 1431 1447 2889 2892 2953 2969 2983 3005", "structure_Å": "C1 0.00 0.00 2.21; H2 -1.06 0.30 2.30; H3 0.03 -0.96 1.67; H4 0.42 -0.14 3.22; N5 0.78 1.01 1.49; C6 0.80 2.28 2.24; H7 1.44 3.01 1.72; H8 1.21 2.11 3.24; H9 -0.22 2.70 2.33; Si10 3.21 0.68 0.90; F11 3.44 0.84 2.50; Si(s) 0.85 1.10 -0.31; Ta(s) 3.20 2.16 -1.20; Ta(s) 4.60 -0.77 -0.77; Si(s) 2.27 -1.88 -0.06; Si(s) 5.60 1.62 0.05"}}, "run_times": ["a search for a fragment's poses with the learned potential PET-MAD (98 atoms): 1,025 s on 16 vCPUs (Intel Xeon).", "a search for a step's saddles with the learned potential PET-MAD (98 atoms): 430 s on 16 vCPUs (AMD EPYC).", "rev-vdW-DF2 search for a saddle and its ends in our DFT code, with the learned potential PET-MAD choosing the steps, 2 runs (98 atoms): 489 to 2,545 s each on 16 vCPUs (AMD EPYC, Intel Xeon).", "rev-vdW-DF2 relaxation of a slab in our DFT code (87 atoms): 36 s on 16 vCPUs (AMD EPYC).", "rev-vdW-DF2 single point on a slab in our DFT code, with a search for lower electronic states, 3 runs (87 to 98 atoms): 24 to 328 s each on 16 vCPUs (AMD EPYC).", "r²SCAN+rVV10 single point on a slab in our DFT code, with a search for lower electronic states, 2 runs (87 to 98 atoms): 135 to 218 s each on 16 vCPUs (AMD EPYC).", "optB88-vdW single point on a slab in our DFT code, with a search for lower electronic states, 2 runs (87 to 98 atoms): 43 to 78 s each on 16 vCPUs (AMD EPYC).", "RPBE single point on a slab in our DFT code, with a search for lower electronic states, 2 runs (87 to 98 atoms): 48 to 245 s each on 16 vCPUs (AMD EPYC, Intel Xeon).", "searches for saddles and their ends with a learned potential, and not DFT (98 atoms): 9 s on one shared H100.", "rev-vdW-DF2 force constants of an adsorbate by finite differences in our DFT code, 2 runs (98 atoms): 603 to 738 s each on 16 vCPUs (AMD EPYC)."]}